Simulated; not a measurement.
{"title": "NF₃ breaking its N–F bond, on bare CoSi₂(111), ending in a Si–Co–Si trilayer", "sort": "an etchant's dissociation", "process": "chemical etching, by neutral molecules or atoms in a vacuum, with no ions, light or solvent", "equation": "the surface + NF₃(g) → F (on 1 Si) + NF₂ (near the surface, with no covalent bond to it)", "notation": "A star marks an atom that is bound to the rest of the solid, a dot a dangling bond, and (g) one molecule or atom in the gas.", "surface": "bare CoSi₂(111), ending in a Si–Co–Si trilayer.", "molecules": ["NF₃, nitrogen trifluoride"], "series": [{"series": "A molecule breaks one of its bonds on a bare surface (the surface: bare CoSi₂(111), ending in a Si–Co–Si trilayer)", "what_changes": "the etchant", "here": "NF₃"}, {"series": "A molecule breaks one of its bonds on a bare surface (the etchant: NF₃)", "what_changes": "the surface and its site", "here": "bare CoSi₂(111), ending in a Si–Co–Si trilayer"}], "method": {"slab": "The slab was cut from the bulk crystal, with 3 Si–Co–Si trilayers. The lowest is held at the bulk's places. For this record DFT relaxed all but the 27 held atoms of the slab's 81 (Co₂₇Si₅₄), in a periodic cell of 11.26 by 11.26 Å at 120° (1.10 nm²) that is 25 Å high.", "dft": "Plane-wave PAW DFT, with a cutoff of 570 eV (around which the plane waves fade out), a 3×3 mesh of k-points shifted from Γ by 0.5 and 0.5 of a step, Gaussian smearing of 0.2 eV and a dipole correction. Each gas is one molecule in a box, at the same cutoff. Structures were converged on r²SCAN+rVV10's own forces, to 0.03 eV/Å unless a doubt says otherwise, by our optimiser, in which a learned potential only chooses the next point. Each energy is then a single point with a search for lower electronic states, magnetic ones included. The values in rev-vdW-DF2 and RPBE are such single points on r²SCAN+rVV10's structures, and not those methods' own minima or saddles. RPBE has no dispersion term, so can put a state that dispersion binds, as it does a large adsorbed molecule, far too high.", "search": "Paths were searched with the potential PET-MAD (PET-MAD-S 1.6, learned from r²SCAN without spin), with D3(BJ) added. From 6 choices of reacting atoms it relaxed 95 poses with the bonds half made, tried to climb from 18 of them to saddles, and drove the bonds from 10 other starts, and found 10 paths, repeats included. The choices were of these sorts: with only F drawn to Si; with only F drawn to Co; with F drawn to Co and N to Si; with F drawn to Si and N to Co; with F drawn to Si and N to Si; with F drawn to Co and N to Co. 6 of the lowest paths were then tried in DFT. The record gives one that runs downhill from the gas if there is one, and otherwise the lowest, preferring those without side reactions. Each saddle has a negative curvature in DFT, and was followed down on both sides. A lower path, or another reaction altogether, may exist. Any barrier between the gas and the path's start wasn't searched for in DFT. Beside those counts, a second search from 40 new starts, with another learned potential, offered DFT no further path. The lowest product was sought from poses of the whole gas, and then by 604 relaxations in another learned potential, with the fragments set down at random sites or as in like cases' products. DFT relaxed 6 of the forms that those searches gave. The times that are listed leave out those searches' runs on the potentials.", "zero_point_terms": "They are harmonic, from the vibrations of 11 atoms at and around the reacting bonds, with all the others held.", "warnings": "The optimiser's points go through the program's interface for dynamics, which can warn of a trajectory's energy whenever the search jumps to an unrelated structure. A real change of electronic state at a given structure shows against its single point, and is then listed as a doubt."}, "known_errors": ["This sort of step hasn't been checked against measurements. Where 17 saddles from the same search were set against experiments, mostly for small molecules on silicon and metals, r²SCAN+rVV10's energy from the gas was off by 0.38 eV on average (70% of their mean size), and too low in 16. In a related check of 14 measured bonds of H, O, Cl and I atoms to metals, r²SCAN+rVV10 overbound by a mean 12% (28% in the four with a halogen), where RPBE erred by 5%.", "In a random 44 steps with a whole barrier, a harder search from another seed moved that by a mean 0.04 eV (3%), and lowered no highest saddle by over 0.05 eV, but in two it found only a barrier 0.3 or 0.5 eV (5 or 48%) higher. Of eight with a partial or stray path, it lowered one by 1.05 eV (75% of those barriers' mean). Of 11 with no barrier, it gave a saddle in one. ", "Energies are electronic ones, extrapolated to no smearing, with no zero-point, thermal or entropy terms and no spin–orbit coupling. They hold for this slab and coverage, and the slab's size wasn't varied for this case."], "doubts": ["Some of these results are doubtful; see the notes after them."], "reacting_bonds": {"mechanism_searched": "One N–F bond parts. The halves were drawn towards open atoms of the surface, but are free to end anywhere, or to part further.", "site_and_mechanism": "with F drawn to Si and N to Co", "bonds_to_break": ["F83–N82"], "pairs_that_the_search_drew_together": ["Si73–F83", "Co64–N82"]}, "outcome": "One saddle was found on the path. The lowest product found with no other bond of the gas parted is F (on 1 Si) + NF₂ (on 1 Co and 1 Si).", "values": [{"quantity": "barrier", "definition": "The energy of the saddle less that of the path's start.", "eV": {"r²SCAN+rVV10": 0.28, "rev-vdW-DF2": 0.17, "RPBE": 0.22}, "agreement": "The slab's 2 methods with dispersion span 0.11 eV, or 39% of r²SCAN+rVV10's value.", "zero_point_term_to_add_eV": {"r²SCAN+rVV10": -0.04}}, {"quantity": "saddle's energy from the gas", "definition": "The energy of the saddle less that of the reactants apart. It's negative where the saddle lies below the gas's level.", "eV": {"r²SCAN+rVV10": 0.12, "rev-vdW-DF2": 0.05, "RPBE": 0.29}, "agreement": "The slab's 2 methods with dispersion agree on the sign, and span 0.07 eV, or 58% of r²SCAN+rVV10's value. RPBE, without dispersion, has the same sign as r²SCAN+rVV10.", "zero_point_term_to_add_eV": {"r²SCAN+rVV10": -0.04}}, {"quantity": "reverse barrier", "definition": "The energy of the saddle less that of the path's end.", "eV": {"r²SCAN+rVV10": 2.62, "rev-vdW-DF2": 2.12, "RPBE": 2.05}, "agreement": "The slab's 2 methods with dispersion span 0.50 eV, or 19% of r²SCAN+rVV10's value.", "zero_point_term_to_add_eV": {"r²SCAN+rVV10": -0.01}}, {"quantity": "largest rise", "definition": "Each method's own largest rise from one state to a later one, between the reactants and the products, among the states that it calculated. In r²SCAN+rVV10 it's from the path's start to the saddle.", "eV": {"r²SCAN+rVV10": 0.28, "rev-vdW-DF2": 0.17, "RPBE": 0.29}, "agreement": "The slab's 2 methods with dispersion span 0.11 eV, or 39% of r²SCAN+rVV10's value.", "zero_point_term_to_add_eV": {"r²SCAN+rVV10": -0.04}}, {"quantity": "adsorption energy", "definition": "The energy of the path's start less that of the reactants apart. It's negative where the gas binds, before it reacts. Only places near the reacting sites were searched.", "eV": {"r²SCAN+rVV10": -0.16, "rev-vdW-DF2": -0.12, "RPBE": 0.07}, "agreement": "The slab's 2 methods with dispersion agree on the sign, and span 0.04 eV, or 25% of r²SCAN+rVV10's value. RPBE, without dispersion, has the opposite sign to r²SCAN+rVV10.", "zero_point_term_to_add_eV": {"r²SCAN+rVV10": 0.01}}, {"quantity": "reaction energy", "definition": "The energy of the path's end less that of the reactants apart. It's negative where the step releases energy. The product is the minimum in which this path ends, and may not be the lowest.", "eV": {"r²SCAN+rVV10": -2.5, "rev-vdW-DF2": -2.07, "RPBE": -1.76}, "agreement": "The slab's 2 methods with dispersion agree on the sign, and span 0.43 eV, or 17% of r²SCAN+rVV10's value. RPBE, without dispersion, has the same sign as r²SCAN+rVV10.", "zero_point_term_to_add_eV": {"r²SCAN+rVV10": -0.03}}, {"quantity": "reaction energy to the lowest product found", "definition": "The energy of the same bond's splitting, to the lowest product of a separate search over sites and conformers, which a learned potential proposed and DFT relaxed. No path to that product was calculated. This case's series take this value. In it N82 is bonded to F84, F85, Si78 and Co67; F83 is bonded to Si75.", "eV": {"r²SCAN+rVV10": -4.03, "rev-vdW-DF2": -3.54, "RPBE": -2.65}, "agreement": "The slab's 2 methods with dispersion agree on the sign, and span 0.49 eV, or 12% of r²SCAN+rVV10's value. RPBE, without dispersion, has the same sign as r²SCAN+rVV10."}], "rate_constants": {"about": "log₁₀ of rates in s⁻¹ over one saddle at one site, by harmonic transition-state theory. Each takes its method's energies, and r²SCAN+rVV10's quantum vibrations of the atoms that the zero-point terms cover, with those under 50 cm⁻¹ raised to that. The spread is that of the methods with dispersion. It isn't the whole error, since tunnelling, other paths, anharmonic motion and the other atoms' entropy are left out. None is given where a barrier is too low for the theory, or from a molecule that the method binds by under 3kT. They haven't been checked against measurements, and aren't rates of growth or etching.", "tables": [{"of": "From the gas over the saddle. It's for a free site and an ideal gas at 1 Torr, and holds while adsorbed molecules mostly desorb again. None is given where they would mostly fill the site.", "rates": [{"celsius": 25, "log10_per_second": {"r²SCAN+rVV10": 0.5, "rev-vdW-DF2": 1.8, "RPBE": -2.2}, "spread_in_decades": 1.3}, {"celsius": 250, "log10_per_second": {"r²SCAN+rVV10": 1.8, "rev-vdW-DF2": 2.5, "RPBE": 0.2}, "spread_in_decades": 0.7}, {"celsius": 600, "log10_per_second": {"r²SCAN+rVV10": 2.6, "rev-vdW-DF2": 3.0, "RPBE": 1.7}, "spread_in_decades": 0.4}]}, {"of": "From the path's start over the saddle. The molecule can desorb instead, so this doesn't rank gases by how readily they react.", "rates": [{"celsius": 25, "log10_per_second": {"r²SCAN+rVV10": 8.5, "rev-vdW-DF2": 10.3, "RPBE": null}, "spread_in_decades": 1.8}, {"celsius": 250, "log10_per_second": {"r²SCAN+rVV10": 10.4, "rev-vdW-DF2": null, "RPBE": null}}]}, {"of": "Backwards from the path's end over the saddle.", "rates": [{"celsius": 25, "log10_per_second": {"r²SCAN+rVV10": -32.2, "rev-vdW-DF2": -23.7, "RPBE": -22.5}, "spread_in_decades": 8.5}, {"celsius": 250, "log10_per_second": {"r²SCAN+rVV10": -13.2, "rev-vdW-DF2": -8.4, "RPBE": -7.7}, "spread_in_decades": 4.8}, {"celsius": 600, "log10_per_second": {"r²SCAN+rVV10": -3.1, "rev-vdW-DF2": -0.2, "RPBE": 0.2}, "spread_in_decades": 2.9}]}]}, "states": {"about": "All of these are r²SCAN+rVV10's, unless a key names another method. An atom's number is its place in the cell, and a bonded neighbour is any atom within about 1.3 times the sum of the covalent radii, which at a saddle can be a mere contact. Energies count from the surface before the step, with any arriving gas far away. An imaginary wavenumber is from DFT's curvature along a direction that the optimiser's model gave, so its size is a lower limit. Bader's charges are left out where their basins were doubtful, and on a slab with covalent bonds between like atoms, where their signs can mislead. Löwdin's are on another scale, and are too positive by the electrons that their orbitals miss, as their mean shows. Atoms' moments are Hirshfeld's. Where a molecule has no bound empty level, its LUMO is a state of its box. A d band's centre is taken from 10 eV below the Fermi level to 5 eV above. The dipole is the whole cell's, and is positive where its positive end is on top.", "in_order": [{"state": "the surface before the step", "is": "a minimum", "bonded_neighbours_Å": {"Co64": "Si75 2.26, Si81 2.27, Si73 2.27, Si48 2.30, Si61 2.30, Si63 2.31, Si55 2.31", "Si73": "Co65 2.26, Co68 2.26, Co64 2.27, Si56 2.60, Si61 2.60, Si55 2.61"}, "loewdin_charges_e": {"Co64": 0.38, "Si73": -0.08, "mean of all atoms": 0.12}, "work_function_eV": 5.33, "d_band_centres_from_the_fermi_level_eV": {"Co64": -1.5}, "dipole_e_Å": -0.06}, {"state": "the arriving gas", "is": "a molecule of NF₃", "lengths_Å": {"F83–N82": 1.38}, "bonded_neighbours_Å": {"N82": "F84 1.38, F85 1.38, F83 1.38", "F83": "N82 1.38"}, "loewdin_charges_e": {"N82": 0.61, "F83": -0.14, "mean of all atoms": 0.04}, "homo_lumo_gap_eV": {"r²SCAN+rVV10": 8.08}}, {"state": "the path's start", "is": "a minimum", "energy_eV": -0.16, "lengths_Å": {"F83–N82": 1.38, "Si73–F83": 3.56, "Co64–N82": 5.29}, "bonded_neighbours_Å": {"Co64": "Si73 2.26, Si75 2.26, Si81 2.27, Si48 2.29, Si61 2.31, Si63 2.31, Si55 2.31", "Si73": "Co65 2.26, Co64 2.26, Co68 2.26, Si61 2.59, Si56 2.59, Si55 2.60", "N82": "F83 1.38, F85 1.38, F84 1.38", "F83": "N82 1.38"}, "loewdin_charges_e": {"Co64": 0.38, "Si73": -0.08, "N82": 0.6, "F83": -0.14, "mean of all atoms": 0.11}, "work_function_eV": 5.22, "dipole_e_Å": 0.0}, {"state": "the saddle", "is": "a saddle", "energy_eV": 0.12, "lengths_Å": {"F83–N82": 1.59, "Si73–F83": 2.3, "Co64–N82": 5.04}, "imaginary_wavenumber_per_cm": 424, "bonded_neighbours_Å": {"Co64": "Si75 2.26, Si73 2.27, Si81 2.27, Si48 2.29, Si61 2.30, Si55 2.30, Si63 2.30", "Si73": "Co65 2.26, Co64 2.27, Co68 2.27, F83 2.30, Si56 2.60, Si61 2.60, Si55 2.60", "N82": "F84 1.35, F85 1.35, F83 1.59", "F83": "N82 1.59, Si73 2.30"}, "loewdin_charges_e": {"Co64": 0.37, "Si73": 0.06, "N82": 0.55, "F83": -0.27, "mean of all atoms": 0.11}, "work_function_eV": 5.06, "dipole_e_Å": 0.1}, {"state": "the path's end", "is": "a minimum", "energy_eV": -2.5, "lengths_Å": {"F83–N82": 2.93, "Si73–F83": 1.61, "Co64–N82": 5.5}, "bonded_neighbours_Å": {"Co64": "Si48 2.26, Si55 2.27, Si61 2.27, Si75 2.28, Si63 2.28, Si81 2.28, Si73 2.31", "Si73": "F83 1.61, Co65 2.31, Co64 2.31, Co68 2.31, Si61 2.57, Si56 2.57, Si55 2.57", "N82": "F84 1.36, F85 1.36", "F83": "Si73 1.61"}, "loewdin_charges_e": {"Co64": 0.34, "Si73": 0.58, "N82": 0.38, "F83": -0.46, "mean of all atoms": 0.11}, "moments_muB": {"cell": 1.0, "Co64": 0.0, "Si73": 0.0, "N82": 0.74, "F83": 0.0}, "work_function_eV": 5.4, "dipole_e_Å": -0.13}]}, "structures": {"about": "Positions in Å of the reacting groups and the atoms that hold them, with the vacuum along +z. The minima and saddles are r²SCAN+rVV10's. The slab is periodic in its plane, so two bonded atoms may be printed a cell apart.", "the path's start": "Si48 0.01 6.50 10.63; Si55 1.89 7.58 12.14; Si56 0.01 10.83 12.14; Si61 -1.87 7.57 12.14; Si63 0.01 4.33 12.14; Co64 0.01 6.49 12.92; Co65 -1.87 9.74 12.92; Co68 1.89 9.75 12.92; Si73 0.01 8.66 13.56; Si75 1.88 5.41 13.59; Si81 -1.87 5.41 13.59; N82 0.06 9.13 17.51; F83 -1.15 8.82 16.92; F84 0.41 10.28 16.82; F85 0.90 8.19 16.93", "the saddle": "Si48 0.00 6.50 10.62; Si55 1.89 7.57 12.14; Si56 0.01 10.83 12.14; Si61 -1.87 7.57 12.14; Si63 0.01 4.32 12.14; Co64 0.01 6.50 12.90; Co65 -1.87 9.74 12.91; Co68 1.89 9.74 12.90; Si73 0.01 8.66 13.57; Si75 1.88 5.41 13.58; Si81 -1.87 5.41 13.58; N82 0.12 8.70 17.44; F83 -0.09 8.67 15.86; F84 0.55 9.97 17.60; F85 1.26 7.98 17.53", "the path's end": "Si48 0.00 6.49 10.54; Si55 1.90 7.56 12.17; Si56 0.01 10.84 12.17; Si61 -1.88 7.56 12.17; Si63 0.01 4.29 12.12; Co64 0.01 6.47 12.80; Co65 -1.89 9.75 12.79; Co68 1.90 9.75 12.78; Si73 0.00 8.66 13.52; Si75 1.88 5.40 13.55; Si81 -1.86 5.40 13.55; N82 1.90 8.90 17.35; F83 0.00 8.68 15.13; F84 2.21 10.03 16.67; F85 2.49 7.92 16.61"}, "notes_on_the_results": {"doubts": ["A lower electronic state turned up at the path's end, and was relaxed there. The path itself was followed in a higher one."]}, "run_times": ["search for the step's paths with the learned potential PET-MAD and D3(BJ) (85 atoms): 1,746 s on 16 vCPUs (AMD EPYC).", "starts for a second search with the learned potential PET-MAD and D3(BJ) (85 atoms): 499 s on 8 vCPUs (AMD EPYC).", "searches for saddles and their ends with a learned potential, and not DFT (85 atoms): 81 s on one shared H100.", "r²SCAN+rVV10 relaxation, with the learned potential PET-MAD choosing the steps, 11 runs (81 to 85 atoms): 229 to 747 s each on 16 vCPUs (AMD EPYC, AMD EPYC 9755, Intel Xeon, Intel Xeon 6975P-C).", "r²SCAN+rVV10 single point, with a search for lower electronic states, 14 runs (81 to 85 atoms): 319 to 1,402 s each on 16 vCPUs (AMD EPYC, AMD EPYC 9755, Intel Xeon, Intel Xeon 6975P-C).", "r²SCAN+rVV10 relaxation of a molecule in the DFT code, with the learned potential PET-MAD choosing the steps (4 atoms): 17 s on 8 vCPUs (AMD EPYC).", "r²SCAN+rVV10 single point of a molecule in the DFT code, with a search for lower electronic states (4 atoms): 14 s on 8 vCPUs (AMD EPYC).", "r²SCAN+rVV10 search for saddles and their ends in the DFT code, with the learned potential PET-MAD choosing the steps (85 atoms): 7,979 s on 16 vCPUs (Intel Xeon 6975P-C).", "rev-vdW-DF2 single point, with a search for lower electronic states, 2 runs (81 to 85 atoms): 431 to 617 s each on 16 vCPUs (AMD EPYC 9755, Intel Xeon).", "RPBE single point, with a search for lower electronic states, 2 runs (81 to 85 atoms): 322 to 382 s each on 16 vCPUs (AMD EPYC 9755, Intel Xeon).", "rev-vdW-DF2 single point of a molecule in the DFT code, with a search for lower electronic states (4 atoms): 11 s on 8 vCPUs (AMD EPYC).", "RPBE single point of a molecule in the DFT code, with a search for lower electronic states (4 atoms): 6 s on 8 vCPUs (AMD EPYC).", "rev-vdW-DF2 single points on 3 structures in the DFT code, with a search for lower electronic states (85 atoms): 784 s on 16 vCPUs (AMD EPYC).", "RPBE single points on 3 structures in the DFT code, with a search for lower electronic states (85 atoms): 1,805 s on 16 vCPUs (Intel Xeon).", "r²SCAN+rVV10 force constants by finite differences in the DFT code, 4 runs (81 to 85 atoms): 1,655 to 6,476 s each on 16 vCPUs (AMD EPYC, Intel Xeon).", "r²SCAN+rVV10 force constants by finite differences in the DFT code (4 atoms): 47 s on 8 vCPUs (AMD EPYC)."]}